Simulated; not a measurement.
{"material": "amorphous InGaO₃", "nominal_atomic_percent": {"Ga": 20.0, "In": 20.0, "O": 60.0}, "how_its_cells_were_made": "The learned potential PET-MAD-S 1.6 cooled 6 melts of about 100 atoms (starting temperature 3000 to 3400 K) at 66 to 230 K/ps, with its pressure corrected to DFT's, to 45% of their starting temperature, and then to 300 K in a few ps. VASP, in r²SCAN+rVV10 without spin, then relaxed each glass's atoms and volume at 0 K. Springs kept the hot anions from pairing. So fast a quench leaves more disorder than a real glass has, and the composition may really crystallise or unmix.", "cell": "Number 4 of 6. One cell's values scatter about the glass's.", "atoms_in_the_cell": {"Ga": 20, "In": 20, "O": 60}, "structure": {"method": "A learned potential's quench, last relaxed in r²SCAN+rVV10 by our DFT code.", "cubic_cell_side_angstrom": 10.871, "positions_angstrom": {"Ga": [[2.22, 2.55, 7.9], [6.48, 7.62, 9.76], [7.46, 0.87, 4.16], [6.4, 6.62, 1.44], [7.91, 4.56, 7.08], [10.29, 0.86, 7.95], [7.51, 1.65, 7.06], [3.35, 1.96, 0.15], [1.81, 9.08, 3.12], [1.55, 8.56, 6.2], [5.69, 0.62, 9.52], [8.68, 2.77, 10.02], [10.37, 3.14, 5.7], [1.53, 5.41, 6.58], [6.58, 5.65, 4.27], [3.65, 0.75, 3.1], [4.62, 4.58, 6.57], [9.34, 9.63, 5.36], [9.71, 7.4, 2.68], [9.87, 1.52, 2.9]], "In": [[5.87, 9.24, 3.86], [0.87, 4.46, 2.22], [8.07, 9.65, 0.88], [3.94, 3.7, 3.21], [1.4, 0.84, 5.17], [3.7, 7.07, 8.38], [3.95, 9.3, 0.51], [3.29, 5.44, 0.3], [9.67, 6.59, 5.93], [3.61, 6.79, 3.58], [0.06, 0.07, 0.01], [8.69, 4.18, 1.76], [1.04, 7.82, 0.19], [10.82, 5.18, 9.34], [2.46, 10.4, 8.75], [9.81, 8.56, 8.78], [6.5, 1.62, 1.47], [7.0, 9.36, 7.37], [5.97, 4.13, 9.61], [4.52, 1.21, 6.0]], "O": [[3.1, 2.05, 4.45], [2.21, 1.65, 9.56], [9.6, 8.03, 4.39], [5.09, 4.65, 4.76], [0.3, 10.28, 8.63], [2.93, 3.43, 1.21], [7.75, 8.88, 9.34], [8.07, 7.8, 1.89], [4.13, 5.12, 9.34], [2.68, 0.73, 6.97], [6.49, 1.73, 5.48], [3.32, 5.91, 6.58], [10.0, 5.59, 2.63], [8.98, 8.46, 6.89], [0.69, 7.04, 6.69], [6.15, 4.8, 7.55], [7.23, 9.75, 5.34], [0.17, 4.81, 5.5], [2.28, 8.07, 4.59], [0.46, 2.05, 6.98], [5.0, 2.25, 10.17], [6.05, 0.47, 7.71], [3.88, 2.99, 7.1], [9.96, 1.54, 9.66], [1.83, 9.84, 10.84], [7.31, 3.21, 0.39], [1.46, 4.31, 8.11], [1.21, 5.6, 0.45], [9.43, 4.36, 10.52], [5.9, 8.32, 0.58], [8.73, 0.28, 7.22], [0.35, 7.17, 9.26], [8.07, 2.26, 2.94], [9.28, 5.52, 7.82], [6.85, 10.64, 2.67], [7.03, 0.36, 10.76], [4.61, 5.82, 1.87], [5.65, 7.81, 8.13], [1.82, 0.02, 3.24], [9.64, 0.23, 1.59], [4.42, 10.56, 4.47], [0.54, 8.11, 2.2], [10.46, 2.92, 1.75], [5.12, 2.09, 2.85], [0.39, 9.94, 5.77], [3.48, 8.59, 2.39], [5.6, 7.25, 4.06], [2.77, 8.73, 7.54], [9.95, 9.04, 10.84], [7.88, 5.6, 5.48], [6.71, 5.97, 10.53], [7.49, 2.83, 8.58], [0.13, 2.25, 4.24], [2.4, 5.08, 3.5], [4.39, 10.22, 9.57], [3.14, 7.5, 10.41], [9.21, 0.32, 4.36], [8.67, 3.03, 6.31], [7.1, 5.29, 2.56], [3.81, 0.51, 1.24]]}}, "density": {"method": "The volume that VASP's r²SCAN+rVV10 gave after the learned potential's quench.", "known_error": "It was 4% from the measured density (root mean square) in 45 oxide glasses and dense films.", "g_per_cm3": 6.01}, "thermal_conductivity": {"method": "Calculated by the harmonic theory of Allen and Feldman, in r²SCAN+rVV10 without spin, by our plane-wave PAW DFT code. That relaxed the cell's atoms again at its volume, to 0.003 eV/Å, and found its force constants by perturbation theory, at 500 eV and Γ. They were interpolated to 4×4×4 wavevectors, with the long-ranged forces of the Born charges. A mode's diffusivity sums its couplings to the others by the heat flux, and we gave that sum's delta function a Gaussian's standard deviation of 1 meV, which is four spacings of the lower half of the modes. The modes have Bose–Einstein statistics, and the structure is frozen at every temperature. Anharmonicity, the long free paths of sound waves, any electrons' heat and a film's interfaces are left out.", "known_error": "It usually reads low, and it failed its check on films. For about 55 bulk oxide glasses at room temperature, it gave a median 0.8 of the measured value, and 0.65 to 1.1 for eight in ten. About a quarter of those were measured as diffusivities, which we multiplied by our own heat capacities. For 19 oxide and nitride films the median was 0.8 too, but that range was 0.5 to 1.6, and it predicted the changes between one laboratory's films no better than assuming none. In–Zn and In–Ga–Zn oxides read 0.45 to 0.75, and no oxide of Hf or Zr could be checked. Other temperatures are nearly unchecked, and the cold values can be much lower still, as Si₃N₄'s was at 100 K.", "at_300_k_w_per_m_k": 0.761, "along_x_y_and_z_at_300_k_w_per_m_k": [0.784, 0.728, 0.77], "by_temperature_w_per_m_k": {"100 K": 0.438, "150 K": 0.57, "200 K": 0.658, "250 K": 0.719, "300 K": 0.761, "400 K": 0.812, "500 K": 0.84, "600 K": 0.857}}, "dielectric_response": {"method": "Perturbation theory in r²SCAN+rVV10 by our DFT code, on a shifted 2×2×2 mesh, with the ions' part from the harmonic modes at Γ. One soft mode can dominate that part in a cell.", "known_error": "These weren't themselves checked against measurements. In 356 oxide cells both constants were a median 2% above those of a method in VASP, whose static constant erred by about 25% against measured oxides. That one was 1.6 to 1.8 times too high for five of nine films with much La or Zr, and only 0.4 to 0.6 of the four highest measured constants, those of Nb₂O₅, SrTa₂O₆, LaLuO₃ and a bismuth borate.", "electronic_dielectric_constant": 3.97, "static_dielectric_constant": 12.9, "mean_born_charges_e": {"Ga": 2.92, "In": 3.23, "O": -2.05}}, "notes_on_the_results": {"remarks": ["1 of the 6 melts showed Bragg peaks at first, and ended amorphous only when cooled again, faster."]}, "run_times": ["r²SCAN+rVV10 relaxation, perturbation theory with a field and Allen–Feldman sums in our DFT code (100 atoms): 624 s on 16 vCPUs (AMD EPYC)."]}